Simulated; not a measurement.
{"formula": "BiOI", "space_group": "P4/nmm", "property": "the optical frequencies, with the atoms that move in each", "method": {"name": "lattice dynamics at Γ, starting from the crystal as relaxed in PBEsol", "program": "our DFT code", "run_in": "PBEsol", "as_run": ["Our DFT code calculated the vibrations at Γ by perturbation theory in PBEsol, for the relaxed crystal."], "in_general": "The harmonic frequencies at the zone centre of the primitive cell are calculated in the ground state's own method and magnetic order, for a metal or an insulator. They leave out the longitudinal shift, anharmonicity and the rest of the zone, so they can't show that a crystal is stable. Against 15 or more crystals' measurements, r²SCAN's and HSE06's highest frequency was typically 2 or 3% off, more if soft. Our DFT code gives the force constants, or VASP the forces on displaced atoms, from which our own scripts take them. The scripts impose the crystal's symmetry and the acoustic sum rule, and find the modes."}, "notes": ["Our DFT code calculated the vibrations at Γ by perturbation theory in PBEsol, for the relaxed crystal."], "values": {"lowest_optical_vibration_at_Γ_in_cm⁻¹": 53, "highest_vibration_at_Γ_without_the_longitudinal_shift_in_cm⁻¹": 437}, "structure": {"origin_choice": 2, "cell": {"a": 3.976, "c": 9.315}, "sites": [["Bi", "2c", 0.25, 0.25, 0.1317], ["O", "2a", 0.75, 0.25, 0], ["I", "2c", 0.25, 0.25, 0.6725]], "relaxed_in": "PBEsol", "starting_structure": "a measured one from the Crystallography Open Database"}, "notes_on_the_results": {"notes": ["Optical vibrations at Γ in cm⁻¹, each with the element that has the largest share of its kinetic energy: 53 (×2, 62% I), 58 (×2, 100% I), 67 (×2, 100% Bi), 82 (94% I), 95 (64% I), 152 (94% Bi), 254 (×2, 95% O), 356 (100% O), 399 (×2, 100% O), 437 (94% O). In a polar crystal these are the transverse frequencies.", "Each element's frequency in cm⁻¹, if one of its atoms moved in every primitive cell, all in step, with the other atoms held, as a root mean square over sites and directions: Bi 91, O 353 and I 67. That leaves out the forces between an atom and its own copies, the nearest 4.0 Å away, so an atom that moved alone could be far faster. The root mean square of all the frequencies at Γ, with the three acoustic ones as zero, is 214 cm⁻¹."]}, "run_times": {"this_calculation": ["Our DFT code, PBEsol DFPT Γ-point phonons with their ground state (6 atoms, 100 k-points): 49 s on 4 vCPUs (Intel Xeon)."]}}